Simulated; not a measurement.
{"step": "O2* → 2 O*", "face": "CoSi₂(111)", "about": "Part of a network of reactions for the thermal atomic layer deposition of CoSi2 on itself. The slab was cut from the crystal at rev-vdW-DF2's lattice (a = 5.349 Å), and is 10.7 Å thick, with its lowest 50% of atoms held and Si outermost. In rev-vdW-DF2 it had the lowest surface energy of 18 endings of 9 low-index faces that aren't polar, each in its smallest cell, at chemical potentials midway between those of the film's equilibria with its two neighbouring solids. In rev-vdW-DF2's tests of this slab with Cl, CO and an adatom, a finer k-mesh than the energies' moved an energy of adsorption by up to 0.02 eV (1.6%), a wider cell (where the site was the same) by 0.01 eV (1.2%), and more held layers by 0.09 eV (7.5%), where the percentages are of those energies' mean size.", "method": "Plane-wave PAW DFT in our DFT code. rev-vdW-DF2 made the structures and vibrations, from starts that learned potentials proposed, and r²SCAN+rVV10, optB88-vdW and RPBE are single points on those structures. optB88-vdW is close kin to rev-vdW-DF2, so their agreement shows little, and RPBE has no dispersion, so it binds large fragments too weakly. A star marks what is adsorbed. Each fragment is alone in its cell on a clean face, where a film that grows is crowded and rough. Energies are electronic, with no zero-point energy unless they say so. The slab is Co36Si72, with its lowest 54 atoms held, in a cell of 1.12 nm² by 25 Å, with a dipole correction. Its k-mesh is 2×2 shifted for structures and 3×3 shifted for energies, which are extrapolated from a Gaussian smearing of 0.2 eV. Each energy had a search for lower electronic states. rev-vdW-DF2's also tested for a magnet, and the other methods have spin only where it found one. Wavenumbers are with the slab held still, so by the reduced mass the stretch of a bond to one of its atoms is too low, by up to about half where that atom is much the lighter. Reactants and products are each at their lowest found, and apart, from runs that aren't among those timed here. For a metal complex that any cycle doses, a whole silane, H2, O2, O3 and N2O, that is only among the forms in which it lands from the gas. Free molecules and solids were relaxed in rev-vdW-DF2 too, in cells and meshes of their own, and each method has one cutoff for them and the slab. Atoms count as bonded within 1.22 times the sum of their covalent radii plus 0.1 Å, and hollows of different stacking aren't told apart.", "search": "The learned potential PET-MAD began 36 scans and 80 guesses with the bonds half made, and refined the lowest, which it also tried at 24 other places. Another learned potential climbed from 32 copies of the lowest tops. DFT tried 2 of the lowest paths, and a lower one may exist. Moves between sites and conformers are taken to be faster than the step. One calculator jumped between all these structures, which is the likely cause of any warning on its trajectory's energy.", "known_errors": ["Against 15 barriers of small molecules on Ru, Rh, Ir and NiAl, derived from measurements (three are those of functionals that match molecular beams, one of them RPBE), the mean absolute error was 0.41 eV (46% of the mean size) in rev-vdW-DF2, 0.50 (55%) in r²SCAN+rVV10, 0.35 (39%) in optB88-vdW and 0.16 (18%) in RPBE. On average rev-vdW-DF2 put the 7 from the gas 0.56 eV (77%) too low, the 5 splittings on the surface 0.29 eV (31%) too low and the 3 recombinations 0.28 eV (22%) too high. In rev-vdW-DF2, 29 differences between them of over 0.2 eV (0.87 on average) were 58% off, and 86% had the right sign. So rev-vdW-DF2 missed our pass mark (0.2 eV and 25%, with differences under 50% off and 85% right in sign). RPBE met it. Trends between faces are barely tested. No measured case had a halogen, a precursor or a large ligand, or was on Mo or a silicide.", "A random 162 steps were searched again on PET-MAD alone, about three times as hard and from another seed. In rev-vdW-DF2 its top was over 0.1 eV lower (about 14% of a typical barrier) in 24, and that much higher in 11. Only 10 of the lower ones were converged saddles that lead to the products, and those were at most 0.5 eV lower.", "As a test of the program alone, VASP made r²SCAN+rVV10 single points on the same structures for 1099 steps of smaller fragments without spin. Its barriers differed from our DFT code's by a mean 0.004 eV (0.6% of their mean size), and by at most 0.03."], "outcome": "On the lowest proposed path DFT found no saddle, and its start relaxed straight to the products. The top is no stationary point: DFT relaxed it with its reacting coordinates held where PET-MAD's path was highest, and with springs on any other bond within the adsorbate that was about to part.", "top_above_the_free_molecule_eV": {"rev-vdW-DF2": -2.12, "r²SCAN+rVV10": -2.06, "optB88-vdW": -2.2, "RPBE": -1.38, "range": "0.82 eV, 42% of their mean size (0.14 eV without RPBE)", "signs": "agree"}, "rates": {"about": "By transition-state theory, at kT/h over the highest in free energy of the top and the two sides, with no tunnelling, diffusion or count of equivalent paths. Where two fragments meet, a constant is per site, and is to be multiplied by both coverages. The adsorbate's atoms vibrate harmonically on a rigid slab, with imaginary modes and those under 50 cm⁻¹ raised to that, which understates the entropy of what is loosely bound.", "°C": [200, 300, 400], "backward": {"rev-vdW-DF2_zero_point_change_to_the_top_eV": -0.03, "rev-vdW-DF2_prefactor_over_the_top_at_300_°C_per_s": "4.2e+12", "log10_rate_constant_per_s": {"rev-vdW-DF2": [-18.9, -13.4, -9.5], "r²SCAN+rVV10": [-20.9, -15.0, -10.9], "optB88-vdW": [-19.5, -13.9, -9.9], "RPBE": [-18.7, -13.2, -9.3], "range": [2.2, 1.8, 1.6], "range_without_RPBE": [2.0, 1.6, 1.4]}}}, "in_rev-vdW-DF2": {"apart": {"O*": "O to 1 Co and 1 Si"}, "along_the_path": {"top": {"eV_against_the_top_on_the_structures_mesh": 0.0, "parting_O1–O2_Å": 1.49, "bonded": "O to 1 Si; O to 1 Co and 1 Si"}, "after": {"eV_against_the_top_on_the_structures_mesh": -2.97, "parting_O1–O2_Å": 3.31, "bonded": "O to 1 Co and 1 Si (×2)"}}, "at_the_top": {"bonds_to_the_slab_Å": {"O1–Si(s)": [1.76], "O2–Si(s)": [1.84], "O2–Co(s)": [1.99]}, "own_bonds_Å": {"O1–O2": 1.49}, "bader_charge_e": -1.53, "bader_charges_e": {"O1": -0.76, "O2": -0.77}, "work_function_eV": {"clean": 5.15, "with_it": 5.33}, "d_band_centre_of_the_bonded_atoms_when_clean_eV": -1.26, "largest_move_of_a_slab_atom_Å": 0.17, "wavenumbers_cm-1": "140 247 309 405 466 616", "structure_Å": "O1 0.00 0.00 1.50; O2 -1.29 0.66 1.13; Si(s) 0.48 -0.98 0.11; Co(s) -1.51 -0.05 -0.72; Si(s) -1.34 2.20 0.14"}}, "notes": ["O2* has no energy, as it relaxed to 2 O*."], "doubts": ["Some of these results are doubtful; see the notes after them."], "notes_on_the_results": {"doubts": ["On PET-MAD the molecule broke as it landed in 36 of 40 tries, so it probably also has a faster way to split than this one."]}, "run_times": ["a search for a fragment's poses with the learned potential PET-MAD (110 atoms): 508 s on 16 vCPUs (AMD EPYC).", "a search for a step's saddles with the learned potential PET-MAD (110 atoms): 3,942 s on 16 vCPUs (AMD EPYC).", "rev-vdW-DF2 search for a saddle and its ends in our DFT code, with the learned potential PET-MAD choosing the steps, 2 runs (110 atoms): 178 to 978 s each on 16 vCPUs (AMD EPYC).", "rev-vdW-DF2 relaxation of a slab in our DFT code (108 atoms): 32 s on 16 vCPUs (AMD EPYC).", "rev-vdW-DF2 single point on a slab in our DFT code, with a search for lower electronic states, 3 runs (108 to 110 atoms): 21 to 331 s each on 16 vCPUs (AMD EPYC).", "r²SCAN+rVV10 single point on a slab in our DFT code, with a search for lower electronic states, 2 runs (108 to 110 atoms): 135 to 208 s each on 16 vCPUs (AMD EPYC).", "optB88-vdW single point on a slab in our DFT code, with a search for lower electronic states, 2 runs (108 to 110 atoms): 38 to 67 s each on 16 vCPUs (AMD EPYC).", "RPBE single point on a slab in our DFT code, with a search for lower electronic states, 2 runs (108 to 110 atoms): 31 to 53 s each on 16 vCPUs (AMD EPYC).", "searches for saddles and their ends with a learned potential, and not DFT (110 atoms): 28 s on one shared H100.", "rev-vdW-DF2 force constants of an adsorbate by finite differences in our DFT code (110 atoms): 262 s on 16 vCPUs (AMD EPYC)."]}